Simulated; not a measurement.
{"formula": "Mo6Co7", "space_group": "R-3m", "property": "optical response and colour of a metal", "method": {"name": "r²SCAN", "program": "dft", "known_error": "In our tests on 21 metals, its reflectance near 633 nm missed the measured one by 4 percentage points in the median, but by 19 to 28 in copper, TiN and AuAl₂, and in an earlier test by 38 in VN."}, "notes": ["The spectrum is that of independent particles, without local fields or spin–orbit coupling. The free electrons' damping isn't calculated, but taken as 0.1 eV. The transitions between bands are smeared by 0.1 eV, and their lifetimes, which would smooth peaks and dips, are left out.", "A reflectance is a flat surface's at normal incidence, and the colour is that of its mirror reflection in daylight. They and ε are means over polarisations. The film is free-standing and has that mean ε, and the sunlight is AM1.5G. The sphere is far smaller than the wavelength, and a value for a range is a mean over photon energy. The dip is the lowest clear local minimum from 390 to 750 nm, and its place is only rough.", "These are the figures of the magnetic order that is given, and can change much with that order. The plasma energy and colour can be far off if the moments are false.", "The lowest plasmon is taken as the first energy at which ε₁ rises through zero with an ε₂ under 2, or under 5 if that zero is sharp. The strongest peak of energy loss can lie far higher. Over 8 eV ε₁ often grazes zero, so the plasmon can be many eV wide, and another zero could have counted. Its energy hasn't been tested against measurement.", "The remaining notes are on the crystal's structure and ground state.", "r²SCAN puts the magnetic metals Cr, Fe and Co too low in energy beside many of their compounds, so one that has been made can seem unstable, most of all where that element is among its competing phases.", "r²SCAN can give a metal moments that are too large, or that the real one lacks, and can choose the wrong order."], "caution": "The crystal's structure or ground state is in some doubt; see the notes after the results.", "values": {"unscreened_plasma_energy_of_free_electrons_eV": 2.77, "least_unscreened_plasma_energy_over_polarisations_eV": 2.6, "polarisation_of_plasmon_and_onset": "none, as they are those of the mean ε", "lowest_plasmon_eV": 10.16, "interband_onset_eV": null, "reflectance_percent": {"450 nm": 58, "550 nm": 59, "633 nm": 64, "650 nm": 65}, "permittivity_at_633_nm": {"ε1": -7.3, "ε2": 29}, "dip_in_reflectance": {"wavelength_nm": 460, "reflectance_percent": 58}, "interband_ε2": {"0.5 eV": 158, "0.75 eV": 102, "1 eV": 75, "1.25 eV": 57, "1.5 eV": 44, "2 eV": 28, "3 eV": 26, "5 eV": 11}, "plasmonic_quality_−ε1/ε2_at_633_nm": 0.25, "colour_CIELAB": {"L*": 82, "a*": 3, "b*": 1, "C*": 3}, "sunlight_absorbed_by_an_opaque_piece_percent": 33, "daylight_through_a_10_nm_film_percent": 16, "width_of_hyperbolic_range_eV": 0.0, "absorption_of_a_small_sphere_in_water_um2_per_um3": {"400 to 700 nm": 9.7, "700 to 1350 nm": 2.9}, "mean_interband_ε2_from_800_to_2500_nm": 81}, "structure": {"cell": {"a": 4.756, "c": 25.549}, "sites": [["Mo", "6c", 0, 0, 0.1666], ["Mo", "6c", 0, 0, 0.3479], ["Mo", "6c", 0, 0, 0.4529], ["Co", "3a", 0, 0, 0], ["Co", "18h", 0.1681, 0.8319, 0.9243]], "relaxed_in": "r²SCAN", "starting_structure": "a measured one from the Crystallography Open Database"}, "ground_state": {"method": "r²SCAN", "program": "dft", "energy_above_hull_meV_per_atom": 83, "magnetic_order": "ferromagnetic", "kind_of_order_is_decided_in_this_method": false}, "notes_on_the_results": {"notes": ["The free electrons' plasma energy is 2.77 eV (2.9 across c and 2.6 along c). With the transitions between bands, the lowest plasmon lies at 10.16 eV, where the mean ε₁ rises through zero and ε₂, with the free electrons' part, is 1.7.", "The mean ε₂ of the transitions between bands is already over 1 at 0.3 eV, the lowest energy that is looked at, so no onset is given. A clear window, in which it stays under 1 just above the plasmon, is looked for only where the plasmon lies under 5 eV.", "The absorption of a small sphere of it in water has no strong, clear peak between 0.5 and 5 eV, but rises to 40 μm² per μm³ by 5 eV. The sphere's plasmon needs ε₁ near −3.5 and a small ε₂.", "From 0.3 eV, the lowest energy that is looked at, to 0.43 eV, ε₁ is negative for one polarisation and positive for another. But to count as hyperbolic it has to be larger in size than ε₂ in both, and no such range is 0.05 eV wide. Within that stretch it comes nearest at 0.36 eV, where ε is −22 + 221i across c and 26 + 246i along c.", "The remaining notes are on the crystal's structure and ground state.", "The magnetic order is undecided, since the lowest states are too close to rank with confidence."]}, "run_times": {"this_property": ["r²SCAN single point with independent-particle optics (13 atoms, 578 k-points, 118 empty bands, spin-polarised): 3.0 h on 16 vCPUs (AMD EPYC)."]}}